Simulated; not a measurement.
{"formula": "CsLiTiF6", "space_group": "Pbcn", "property": "orbital make-up of the electronic states", "method": {"name": "r²SCAN, with Löwdin's projections of the states", "program": "our DFT code", "known_error": "In our tests on 61 crystals, our DFT code and VASP agreed within 0.05 eV on a centre and 1 point on a share nine times in ten, but another choice of orbitals often changes a share by 10 to 60% of itself, and typically moves a centre by 0.1 eV, or by 0.3 for an early metal's d and 0.7 for a metal's p."}, "notes": ["Our DFT code projects the states on free atoms' orbitals, made orthogonal by Löwdin's method, and our own script averages over energy, so counts and shares are approximate.", "A shell's centre is the mean energy of the middle 80% of its filled states, over all its element's atoms, and its marks are the means around their 10% and 90% points. Its count includes its share of the bonds, so a formally empty shell has one too.", "What a shell has below the lowest energy that is counted, as in the 2s bands of N, O and F, is left out, so its count can be short.", "Energies are from the valence-band top, and states are counted down to −12 eV, or −17 for Cs 5p. A shell may have gaps between its marks, so its centre is a mean and needn't be a level. Weight in a distant band can pull a mark far out, and the centre too.", "The shares of the highest filled and the lowest empty state are means over any states that are degenerate with them. Those within 0.3 eV can differ, since a flatter band nearby can outweigh that state.", "The rest of the states lies in shells that aren't named, such as most elements' outer s, or in no orbital, as between the atoms. Most metals' empty p shells aren't projected on, so their neighbours' counts and shares take in part of that weight.", "The empty d shell of Cs isn't projected on, so the other atoms' shares take in part of that weight.", "These states are calculated without spin–orbit coupling, which would split Cs 5p.", "The remaining notes are on the crystal's structure and ground state.", "The gap of a halide in r²SCAN is typically 25 to 35% too narrow, by our tests."], "structure": {"cell": {"a": 9.207, "b": 11.963, "c": 10.184}, "sites": [["Cs", "4c", 0, 0.1263, 0.25], ["Cs", "4c", 0, 0.696, 0.25], ["Li", "8d", 0.1818, 0.388, 0.0746], ["Ti", "8d", 0.2242, 0.3926, 0.4301], ["F", "8d", 0.0207, 0.3728, 0.4376], ["F", "8d", 0.0764, 0.0984, 0.9197], ["F", "8d", 0.206, 0.4578, 0.8832], ["F", "8d", 0.2177, 0.3427, 0.2551], ["F", "8d", 0.2237, 0.4517, 0.6021], ["F", "8d", 0.2427, 0.248, 0.5005]], "relaxed_in": "r²SCAN", "starting_structure": "a measured one from the Crystallography Open Database"}, "values": {"filled_shells": {"Cs 5p": {"electrons_per_atom": 6.0, "centre_eV": -3.61, "lower_mark_eV": -3.9, "upper_mark_eV": -1.9}, "Ti 3d": {"electrons_per_atom": 1.7, "centre_eV": -2.41, "lower_mark_eV": -3.2, "upper_mark_eV": -1.7}, "F 2p": {"electrons_per_atom": 5.6, "centre_eV": -1.24, "lower_mark_eV": -2.7, "upper_mark_eV": -0.2}}, "shares_within_0.3_eV_of_the_valence_band_top_percent": {"F 2p": 98, "the rest": 1}, "shares_within_0.3_eV_of_the_conduction_band_bottom_percent": {"Ti 3d": 81, "F 2p": 16, "the rest": 3}, "shares_of_the_highest_filled_state_percent": {"F 2p": 98, "the rest": 2}, "shares_of_the_lowest_empty_state_percent": {"Ti 3d": 82, "F 2p": 14, "the rest": 4}}, "ground_state": {"method": "r²SCAN", "program": "our DFT code", "energy_above_hull_meV_per_atom": 0, "magnetic_order": "none"}, "notes_on_the_results": {"notes": ["The highest energy at which Cs 5p holds most of the states is −3.53 eV, and the next band begins 0.45 eV above that."]}, "run_times": {"this_property": ["Our DFT code, r²SCAN single point with density of states (72 atoms, 3×3×3 k-mesh, 180-point k-mesh for the density of states): 6.9 min on 16 vCPUs (Intel Xeon)."]}}